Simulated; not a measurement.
{"formula": "ScCuAu4", "space_group": "P4/mmm", "property": "electric field gradients and quadrupole couplings", "method": {"name": "r²SCAN", "program": "dft", "known_error": "These runs use's own PAW data, which differ from the ground state's."}, "notes": ["The gradients are for atoms at rest. Vzz is the tensor's principal value of largest size. A coupling is the size of eQVzz/h, for the isotope's tabulated quadrupole moment Q (Stone, IAEA, INDC(NDS)-0833, 2021). A site's number counts its element's sites in the structure's order.", "Spin–orbit coupling is left out, which can move the gradients at and beside Au. In our tests it moved some heavy elements' by next to nothing, and Bi's in Bi₂Se₃ by over half."], "caution": "Some of these results are doubtful; see the notes after them.", "values": {"sites": {"Sc": {"Vzz_1e21_V_per_m2": -0.15, "asymmetry": 0.0, "isotope": "45Sc", "quadrupole_coupling_size_MHz": 0.785, "highest_NQR_line_MHz": 0.168}, "Cu": {"Vzz_1e21_V_per_m2": -0.69, "asymmetry": 0.0, "isotope": "63Cu", "quadrupole_coupling_size_MHz": 3.68, "highest_NQR_line_MHz": 1.84}, "Au1": {"Vzz_1e21_V_per_m2": -2.68, "asymmetry": 0.0, "Vzz_axis": "along c (along its bonds to Au and Sc)", "isotope": "197Au", "quadrupole_coupling_size_MHz": 35.5, "highest_NQR_line_MHz": 17.8}, "Au2": {"Vzz_1e21_V_per_m2": -12.3, "asymmetry": 0.0, "Vzz_axis": "along c (along its bonds to Au and Cu)", "isotope": "197Au", "quadrupole_coupling_size_MHz": 163, "highest_NQR_line_MHz": 81.3}}}, "structure": {"cell": {"a": 3.436, "c": 8.712}, "sites": [["Sc", "1a", 0, 0, 0], ["Cu", "1d", 0.5, 0.5, 0.5], ["Au", "2g", 0, 0, 0.3446], ["Au", "2h", 0.5, 0.5, 0.1726]], "relaxed_in": "r²SCAN", "starting_structure": "a calculated one from the Open Quantum Materials Database"}, "ground_state": {"method": "r²SCAN", "program": "dft", "energy_above_hull_meV_per_atom": 89, "magnetic_order": "none"}, "notes_on_the_results": {"notes": ["At Au1, a coarser mesh of k-points changes the gradient by 9%.", "By Löwdin's projections in the DFT code, Au1's d orbitals hold 9.76 electrons, and dxy + dx²−y² − (dxz + dyz)/2 − dz² is +0.04, with z along the axis of Vzz; Au2's d orbitals hold 9.65 electrons, and dxy + dx²−y² − (dxz + dyz)/2 − dz² is 0.00, with z along the axis of Vzz. These counts move charge from anions to cations, so they compare only between sites with like neighbours, and to about 0.03 electron. A positive imbalance makes Vzz more positive, but uneven p orbitals, which aren't counted, often outweigh it.", "The gradient at Au1 and Au2 is less sure than the known error says. Those of linear gold(I) were 11 to 38% too small, and those of square-planar gold(III) up to 1.9 mm/s off, most of all where the measured one is near zero.", "At Sc and Cu, a coarser mesh of k-points may change the gradient by up to a quarter, or by 0.04 × 10²¹ V/m² where it is small."]}, "run_times": {"this_property": ["r²SCAN single point with electric field gradients (6 atoms, 3,888 k-points): 38 s on 4 vCPUs (Intel Xeon).", "r²SCAN single point with electric field gradients on a coarser k-mesh as a check (6 atoms, 1,690 k-points): 33 s on 4 vCPUs (Intel Xeon).", "r²SCAN single point (6 atoms, 784 k-points): 27 s on 4 vCPUs (Intel Xeon).", "Together these used 6.5 vCPU-minutes."]}}